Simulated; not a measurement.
{"formula": "Ba2CaOsO6", "space_group": "Fm-3m", "property": "plasma frequency and Fermi velocity", "method": {"name": "r²SCAN", "program": "The DFT code and BoltzTraP2 26.3.1", "known_error": "In our tests on 28 metals, its plasma frequencies missed the measured ones by 13% in the median and were mostly too high, most of all in the magnets Fe and FeSn, at 1.7 and 2.6 times the measured."}, "notes": ["BoltzTraP2 interpolated the bands from 145 irreducible k-points. The sums over the Fermi surface are at 300 K, without spin–orbit coupling. The plasma frequency is Drude's, unscreened. All electrons are taken to have one mean free path λ, which isn't calculated. Correlations that make electrons heavier are left out.", "These are the figures of the magnetic order that is given, and can change much with that order.", "The remaining notes are on the crystal's structure and ground state.", "Without a U, r²SCAN can turn an insulating oxide or halide with moments into a metal.", "The magnetic orders were compared without spin–orbit coupling, which is strong on Os, and can change which is lowest.", "r²SCAN can give a metal moments that are too large, or that the real one lacks, and can choose the wrong order."], "caution": "The crystal's structure or ground state is in some doubt; see the notes after the results.", "values": {"plasma_frequency_eV": 1.48, "rms_fermi_velocity_1e5_m_per_s": 1.52, "resistivity_times_mean_free_path_1e-16_ohm_m2": 36.1, "spin_polarisation_of_current_percent": 100}, "structure": {"cell": {"a": 8.365}, "sites": [["Ba", "8c", 0.25, 0.25, 0.25], ["Ca", "4a", 0, 0, 0], ["Os", "4b", 0.5, 0.5, 0.5], ["O", "24e", 0.2705, 0, 0]], "relaxed_in": "r²SCAN", "starting_structure": "a measured one from the Crystallography Open Database"}, "ground_state": {"method": "r²SCAN", "program": "dft", "energy_above_hull_meV_per_atom": 0, "magnetic_order": "ferromagnetic", "kind_of_order_is_decided_in_this_method": false}, "notes_on_the_results": {"notes": ["The mean plasma frequency is 1.48 eV for the majority spin and 0.00 eV for the minority spin, which add in squares. In these sums the two spins have 0.53 and 0.00 states per eV and atom. With one relaxation time, the current's spin polarisation is 100%, in favour of the majority spin.", "The remaining notes are on the crystal's structure and ground state.", "The magnetic order is undecided, since the lowest states are too close to rank with confidence.", "The Os ions lie on a symmetry axis and, by a rough count from the net moment, may have their d level partly filled. Uniform strains that split it led to no clearly lower state, but no run started from a Jahn–Teller distortion that alternates from ion to ion. So r²SCAN could have missed a gap that needs such a distortion, or an order of the orbitals or charges."]}, "run_times": {"this_property": ["r²SCAN single point with band energies, 5 runs (10 atoms, 1,024 k-points, spin-polarised): from 7 s (bands at 29 k-points) to 29 s (bands at 320 k-points) on 16 vCPUs (AMD EPYC), summing to 80 s.", "BoltzTraP2, band interpolation and Boltzmann transport, 3 runs (10 atoms, 4 bands): from 4 s (145 irreducible k-points) to 5 s (56 irreducible k-points) on 4 vCPUs (Intel Xeon), summing to 14 s.", "Together these used 22 vCPU-minutes."]}}